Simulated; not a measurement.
{"formula": "La2RhGa2", "space_group": "C2/m", "property": "optical response and colour of a metal", "method": {"name": "r²SCAN", "program": "dft", "known_error": "In our tests on 21 metals, its reflectance near 633 nm missed the measured one by 4 percentage points in the median, but by 19 to 28 in copper, TiN and AuAl₂, and in an earlier test by 38 in VN."}, "notes": ["The spectrum is that of independent particles, without local fields or spin–orbit coupling. The free electrons' damping isn't calculated, but taken as 0.1 eV. The transitions between bands are smeared by 0.1 eV, and their lifetimes, which would smooth peaks and dips, are left out.", "A reflectance is a flat surface's at normal incidence, and the colour is that of its mirror reflection in daylight. They and ε are means over polarisations. The film is free-standing and has that mean ε, and the sunlight is AM1.5G. The sphere is far smaller than the wavelength, and a value for a range is a mean over photon energy.", "r²SCAN misplaces the f levels of La, so the transitions from or to them are unreliable.", "The lowest plasmon is taken as the first energy at which ε₁ rises through zero with an ε₂ under 2, or under 5 if that zero is sharp. The strongest peak of energy loss can lie far higher. Over 8 eV ε₁ often grazes zero, so the plasmon can be many eV wide, and another zero could have counted. Its energy hasn't been tested against measurement."], "structure": {"cell": {"a": 11.833, "b": 3.933, "c": 12.041, "beta": 117.91}, "sites": [["La", "4i", 0.0941, 0, 0.3816], ["La", "4i", 0.2789, 0, 0.8563], ["Rh", "4i", 0.4326, 0, 0.1991], ["Ga", "4i", 0.0305, 0, 0.9143], ["Ga", "4i", 0.3811, 0, 0.3903]], "relaxed_in": "r²SCAN", "starting_structure": "a calculated one from the Alexandria database"}, "values": {"unscreened_plasma_energy_of_free_electrons_eV": 2.88, "least_unscreened_plasma_energy_over_polarisations_eV": 2.01, "polarisation_of_plasmon_and_onset": "in the direction in which the crystal conducts best", "lowest_plasmon_eV": 12.4, "interband_onset_eV": null, "reflectance_percent": {"450 nm": 47, "550 nm": 48, "633 nm": 57, "650 nm": 58}, "permittivity_at_633_nm": {"ε1": -5.0, "ε2": 16}, "interband_ε2": {"0.5 eV": 66, "0.75 eV": 44, "1 eV": 37, "1.25 eV": 29, "1.5 eV": 25, "2 eV": 15, "3 eV": 12, "5 eV": 7.4}, "plasmonic_quality_−ε1/ε2_at_633_nm": 0.31, "colour_CIELAB": {"L*": 76, "a*": 5, "b*": 3, "C*": 6}, "sunlight_absorbed_by_an_opaque_piece_percent": 43, "daylight_through_a_10_nm_film_percent": 33, "width_of_hyperbolic_range_eV": 0.0, "absorption_of_a_small_sphere_in_water_um2_per_um3": {"400 to 700 nm": 18, "700 to 1350 nm": 5.4}, "mean_interband_ε2_from_800_to_2500_nm": 38}, "ground_state": {"method": "r²SCAN", "program": "dft", "energy_above_hull_meV_per_atom": 51, "magnetic_order": "none"}, "notes_on_the_results": {"notes": ["The free electrons' plasma energy is 2.88 eV (4.0 along b, 2.2 at 20° from c and 2.0 at 48° from a). The plasmon is given for light polarised in the direction in which the crystal conducts best. With the transitions between bands, the lowest plasmon lies at 12.40 eV, where that polarisation's ε₁ rises through zero and ε₂, with the free electrons' part, is 0.69.", "For light polarised in the direction in which the crystal conducts best, the ε₂ of the transitions between bands is already over 1 at 0.3 eV, the lowest energy that is looked at, so no onset is given. A clear window, in which it stays under 1 just above the plasmon, is looked for only where the plasmon lies under 5 eV.", "At 633 nm, by axis, ε is −9.3 + 19i along b, −4.2 + 13i nearly perpendicular to the ab plane and −1.5 + 16i at 4° from a. Depending on the polarisation, the reflectance runs from 53 to 64%, a contrast of 11 points.", "The absorption of a small sphere of it in water has no strong, clear peak between 0.5 and 5 eV, but rises to 66 μm² per μm³ by 5 eV. The sphere's plasmon needs ε₁ near −3.5 and a small ε₂.", "From 2.17 eV to 3.50 eV, ε₁ is negative for one polarisation and positive for another, and that is the widest of several such stretches. But to count as hyperbolic it has to be larger in size than ε₂ in both, and no such range is 0.05 eV wide. Within that stretch it comes nearest at 2.88 eV, where ε is −4.4 + 11i along b and 3.1 + 12i nearly perpendicular to the ab plane."]}, "run_times": {"this_property": ["r²SCAN single point with independent-particle optics (10 atoms, 288 k-points, 144-point k-mesh for the optics, 194 bands, k·p interpolation between the k-points): 41 s on 16 vCPUs (AMD EPYC)."]}}